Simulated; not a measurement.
{"formula": "Ni6RhPt3", "space_group": "P2_1/m", "property": "orbital make-up of the electronic states", "method": {"name": "r²SCAN, with Löwdin's projections of the states", "program": "our DFT code", "known_error": "In our tests on 61 crystals, our DFT code and VASP agreed within 0.05 eV on a centre and 1 point on a share nine times in ten, but another choice of orbitals often changes a share by 10 to 60% of itself, and typically moves a centre by 0.1 eV, or by 0.3 for an early metal's d and 0.7 for a metal's p."}, "notes": ["Our DFT code projects the states on free atoms' orbitals, made orthogonal by Löwdin's method, and our own script averages over energy, so counts and shares are approximate.", "A shell's centre is the mean energy of the middle 80% of its filled states, over all its element's atoms, and its marks are the means around their 10% and 90% points. Its count includes its share of the bonds, so a formally empty shell has one too.", "Energies are from the Fermi level, and states are counted down to −12 eV. A shell may have gaps between its marks, so its centre is a mean and needn't be a level. Weight in a distant band can pull a mark far out, and the centre too.", "Densities of states are of both spins, and are converged to about 5%, except beside narrow peaks and in dips. Those at the Fermi level are averaged over about 0.1 eV, so beside a steep edge they take in its tail.", "The rest of the states lies in shells that aren't named, such as most elements' outer s, or in no orbital, as between the atoms. Most metals' empty p shells aren't projected on, so their neighbours' counts and shares take in part of that weight.", "These states are calculated without spin–orbit coupling, which would split Pt 5d.", "The remaining notes are on the crystal's structure and ground state.", "The magnetic orders were compared without spin–orbit coupling, which is strong on Rh, and can change which is lowest.", "r²SCAN can give a metal moments that are too large, or that the real one lacks, and can choose the wrong order."], "values": {"filled_shells": {"Ni 3d": {"electrons_per_atom": 8.7, "centre_eV": -2.16, "lower_mark_eV": -4.4, "upper_mark_eV": -0.6}, "Rh 4d": {"electrons_per_atom": 8.3, "centre_eV": -3.05, "lower_mark_eV": -5.4, "upper_mark_eV": -0.7}, "Pt 5d": {"electrons_per_atom": 9.0, "centre_eV": -3.8, "lower_mark_eV": -5.9, "upper_mark_eV": -1.0}}, "states_at_the_fermi_level_per_eV_per_atom": 1.03, "mean_states_per_eV_per_atom_in_ranges_from_the_fermi_level": {"−1.5 to 0 eV": 1.75, "−0.3 to 0 eV": 1.2, "0 to 0.3 eV": 0.99, "0 to 1.5 eV": 0.69}, "shares_at_the_fermi_level_percent": {"Ni 3d": 69, "Pt 5d": 14, "Rh 4d": 8, "the rest": 9}, "states_at_the_fermi_level_per_eV_per_atom_of_its_element": {"Ni 3d": 1.18, "Rh 4d": 0.79, "Pt 5d": 0.49}}, "structure": {"cell": {"a": 6.946, "b": 4.234, "c": 9.142, "beta": 111.16}, "sites": [["Ni", "2e", -0.0018, 0.25, 0.3245], ["Ni", "2e", 0.1904, 0.25, 0.1317], ["Ni", "2e", 0.3869, 0.25, 0.9284], ["Ni", "2e", 0.6007, 0.25, 0.728], ["Ni", "2e", 0.7922, 0.25, 0.5339], ["Ni", "2e", 0.9896, 0.25, 0.8277], ["Rh", "2e", 0.3888, 0.25, 0.4272], ["Pt", "2e", 0.1817, 0.25, 0.6275], ["Pt", "2e", 0.5851, 0.25, 0.225], ["Pt", "2e", 0.8002, 0.25, 0.0248]], "relaxed_in": "r²SCAN", "starting_structure": "a calculated one from the Alexandria database"}, "ground_state": {"method": "r²SCAN", "program": "our DFT code", "energy_above_hull_meV_per_atom": 46, "magnetic_order": "ferromagnetic"}, "notes_on_the_results": {"notes": ["Within 1.5 eV of the Fermi level the density of states, per eV and atom and averaged over about 0.1 eV, is highest (2.53) at −1.15 eV. Within 1.5 eV of the Fermi level it is lowest (0.25) at +1.30 eV."]}, "run_times": {"this_property": ["Our DFT code, r²SCAN single point with density of states (20 atoms, 216 k-points, 1,280-point k-mesh for the density of states, spin-polarised): 10 min on 16 vCPUs (Intel Xeon)."]}}